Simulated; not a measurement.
{"formula": "BS", "space_group": "R3m", "property": "one free layer's structure and bands, and the energy to peel it off the crystal", "method": {"name": "r²SCAN+rVV10, with HSE06 for the gap that is marked so", "program": "dft", "known_error": "In our tests its exfoliation energies lay within the wide scatter of measurements for three crystals and 35% under the one measurement for a fourth, the gaps of 11 monolayers were on average a fifth narrower than tunnelling spectra give on a substrate (which itself narrows them), and the ionisation energies of three dichalcogenides were within 0.15 eV of the usual values on a substrate, so that with the narrow gaps their affinities came out 0.4 to 0.6 eV too large, while wide-gap BN's ionisation energy was 1.5 eV too small. Those tests were all without HSE06."}, "notes": ["Here k is in the reciprocal vectors of the layer's cell.", "The layer's values leave out spin–orbit coupling.", "The shortest contact between the crystal's layers is S–S.", "The layer was relaxed with about 14 Å of vacuum between its images, keeping its symmetry, and wasn't tested for distortions or unstable vibrations. Its cell is converged to about 0.3% by its stress, with any steps made between relaxations in fixed cells.", "The space group and the ground state are the bulk crystal's, as are the sizes of the errors in the later notes, though their warnings about the method hold for the layer too.", "The remaining notes are on the crystal's structure and ground state.", "The gap in r²SCAN+rVV10 is typically 20 to 30% too narrow, by our tests."], "caution": "Some of these results are doubtful; see the notes after them.", "values": {"exfoliation_energy_meV_per_Å2": 17.7, "exfoliation_energy_meV_per_atom": 35, "layer_band_gap_eV": 3.13, "layer_gap_is_direct": false, "layer_least_direct_gap_eV": 3.78, "layer_valence_top_at": "a point near k = (0.07, 0.02)", "layer_conduction_bottom_at": "M", "layer_band_gap_hse06_eV": 3.86, "layer_ionisation_energy_eV": 6.25, "layer_electron_affinity_eV": 3.12, "layer_magnetic_order": "none", "layer_thickness_between_outermost_nuclei_Å": 3.42, "layer_strain_when_freed_percent": 0.0, "layer_spacing_in_the_crystal_Å": 6.9, "shortest_contact_between_layers_Å": 3.9}, "structure": {"free_layer": {"layer_group_in_its_standard_setting": "p-6m2", "cell": {"a": 3.035, "b": 3.035, "gamma": 120.0}, "columns": ["element", "x", "y", "height_Å"], "atoms": [["B", 0.0, 0.0, -0.862], ["B", 0.0, 0.0, 0.862], ["S", 0.3333, 0.6667, -1.708], ["S", 0.3333, 0.6667, 1.708]], "relaxed_in": "r²SCAN+rVV10"}, "bulk_crystal": {"cell": {"a": 3.035, "c": 20.69}, "sites": [["B", "3a", 0, 0, 0], ["B", "3a", 0, 0, 0.0833], ["S", "3a", 0, 0, 0.2925], ["S", "3a", 0, 0, 0.4575]], "relaxed_in": "r²SCAN+rVV10", "starting_structure": "a calculated one from the Alexandria database"}}, "ground_state": {"method": "r²SCAN+rVV10", "program": "dft", "energy_above_hull_meV_per_atom": 10, "magnetic_order": "none"}, "notes_on_the_results": {"notes": ["Where the edges lie is less sure than the gap, since other valleys may come close.", "In HSE06, by the DFT code, at the same positions and without spin–orbit coupling, the layer's gap is 3.86 eV, indirect by 0.69 eV. The crystal's gap in HSE06 is 2.94 eV.", "The remaining notes are on the crystal's structure and ground state.", "The crystal's relaxation began in space group Cm with 4 atoms in the primitive cell, and ended within 0.03 Å of the higher symmetry of space group R3m.", "The crystal lies 10 meV per atom above another structure of this formula, one from our own calculations in space group C2/m."]}, "run_times": {"this_property": ["r²SCAN+rVV10 single point, 4 runs (4 atoms): from 6 s (256 k-points) to 7 s (64 k-points, cell with vacuum) on 4 vCPUs (Intel Xeon), summing to 26 s.", "r²SCAN+rVV10 relaxation in a fixed cell, 2 runs (4 atoms, 64 k-points, cell with vacuum): 5 s (3 steps) and 6 s (2 steps) on 4 vCPUs (Intel Xeon).", "r²SCAN+rVV10 single point with band energies, 2 runs (4 atoms, 64 k-points, cell with vacuum): 5 s (bands at 43 k-points) and 7 s (bands at 67 k-points) on 4 vCPUs (Intel Xeon).", "HSE06 single point with band energies, 3 runs (4 atoms): from 9 s (192 k-points, bands at 1 k-point) to 13 s (192 k-points, bands at 5 k-points) on 16 vCPUs, summing to 33 s.", "Together these used 12 vCPU-minutes."]}}